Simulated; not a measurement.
{"what": "Modifying a surface, as before an etch: added O, on Ge(100)-(2×1), with one Cl on each dimer atom", "coverage": "1 O atom in the cell, which is 0.8 per nm², or 1/8 for each (1×1) cell of the unreconstructed face", "series": "The coverage changes, through 1, 2, 4, 8, 16 and 24 in the cell.", "method": "Plane-wave PAW DFT in our DFT code, with a smooth cutoff centred on 570 eV, a Γ-centred 3×3 mesh, a dipole correction, and Gaussian smearing of 0.02 eV, extrapolated to zero. Slabs and gases were relaxed in r²SCAN+rVV10. RPBE, rev-vdW-DF2 and HSE06 are single points on the r²SCAN+rVV10 structures and lattice, and of those only rev-vdW-DF2 has dispersion. The cell keeps the untreated lattice, so a modified layer can be strained. Energies have no zero-point, thermal or spin–orbit terms, and none is a barrier. Each slab's energy had a search for lower electronic states, spin-polarised ones included (a lighter one in HSE06). Each gas is the lowest of a few shapes, in each functional's own lowest spin, which needn't be the measured ground state.", "starting_surface": "Cl₈Ge₅₆H₁₆, over 128.0 Å². The slab was cut from the bulk crystal, with 7 atomic layers and an H-capped back. The lowest 2 layers and their H are held.", "search": "Basin hopping with short anneals, on the learned potentials PET-MAD-XS and PET-MAD-S (1.6), which have no spin, tried 4,093 structures, with the added atoms on the surface, in its bonds and beneath it. The surface's own atoms could move, but none was added or lost. A structure didn't count if a molecule had come off, if two like added atoms had bonded, if one lay among the held atoms, or if it stood over 6 Å above the starting top. DFT calculated 2 of them and relaxed 1, with PET-MAD-S choosing the optimiser's steps. The lowest in this cell needn't be the real surface's form, nor one that it can reach.", "known_errors": "This kind's check against measurements passed for structures, and missed for energies and levels. In r²SCAN+rVV10, 25 bond lengths of adatoms on metals, Si and Ge were off by a mean 1.3% (0.03 Å), and the commonest site was right in all 30 layers, though for I on Ni(100) the lowest structure was a rebuilt one, and not the measured overlayer. It overbound H, O, Cl and I on metals by a mean 12% of the bond to the free atom (0.41 eV in 14 cases, against a mark of 8%), and by 28% in the four with a halogen. On those 14, rev-vdW-DF2 erred by 12% and RPBE by 5%. They take the lowest calculated coverage, which can be below the measured one. In r²SCAN+rVV10, eight changes of a work function, ionisation energy or electron affinity were off by a mean 38% (0.51 eV, against a mark of 25%), and 11 of 12 measured signs were right. The largest error was 87% (2.6 eV), for O on diamond, where the search found a rebuilt layer that the real surface needn't have. No binding energy was checked on a semiconductor. Against nine measured enthalpies of reactions among main-group gases, the bare electronic energies were off by a mean 2% (0.16 eV) in r²SCAN+rVV10, 8% in RPBE, 5% in rev-vdW-DF2 and 2% in HSE06. Against four of tungsten's fluorides, which also lack spin–orbit coupling, r²SCAN+rVV10 overbound by a mean 7% (0.9 eV). Removal energies haven't been checked against measurements, and aren't etch rates. They can jump by several eV between coverages, with how well the hole heals. Of about 1,600 whose remaining atoms another calculation also reached, a fifth were over 10% lower with the rest in its lowest known form. RPBE's removal energies can be far below the others'. In one test each on Si, TiN and HfO₂, relaxing the slabs in RPBE at its own volume raised them by 1, 5 and 19% (up to 0.65 eV), which closed under a fifth of that difference. A second search, twice as hard and from another seed, ended over 0.05 eV a cell above or below the first in 3 of 78 plain overlayers, and in 33 of 76 rebuilt layers. Those 33 differed by a median 3% of the mean reaction energy (0.04 eV), and four by over 10%. On the same structures and one k-point, VASP differed from our DFT code by a mean 0.7% in both 173 reaction energies (0.01 eV) and 100 removal energies (0.03 eV). Lower structures can still have been missed. A rebuilt layer's shift of levels depends on the structure that its search ended in, which all the methods share. In 76 such layers a second search moved it by a mean 22% (0.24 eV) in r²SCAN+rVV10, and by up to 2 eV, with a change of sign. It moved 78 plain overlayers' shifts by a mean 4%, and seven of those by 0.05 to 0.5 eV.", "lowest_structure_in_r²SCAN+rVV10": "Back bonds broken in the cell: 1. Added atoms that lie beneath a neighbour: 0.", "reaction_energies_eV (negative is downhill)": [{"reaction": "1/2 O₂(g) → O(surface)", "mean_from_the_starting_surface": {"r²SCAN+rVV10": -2.63, "RPBE": -1.85, "rev-vdW-DF2": -2.39, "HSE06": -2.33}, "methods_on_its_sign": "they agree"}, {"reaction": "O(g) → O(surface)", "mean_from_the_starting_surface": {"r²SCAN+rVV10": -5.46, "RPBE": -4.75, "rev-vdW-DF2": -5.47, "HSE06": -5.04}, "methods_on_its_sign": "they agree"}, {"reaction": "H₂O(g) → O(surface) + H₂(g)", "mean_from_the_starting_surface": {"r²SCAN+rVV10": -0.15, "RPBE": 0.51, "rev-vdW-DF2": 0.04, "HSE06": 0.29}, "methods_on_its_sign": "they disagree"}], "taking_off_an_atom": {"about": "The energy to take one atom of the surface into the gas, alone or with ligands from within 5 Å. PET-MAD-S ranked up to 12 unlike atoms that have enough within that reach, mostly with only their own and the nearest others, and DFT relaxed what the easiest of those left behind. That had no further search, so each value is an upper bound on its reaction's energy in this cell. A lone atom was taken from a modified site. Bonds and moves are net changes, since a like atom can drop into the hole. Only these products were tried.", "from_this_surface": [{"leaves_as": "GeCl(g)", "its_unpaired_electrons_in_r²SCAN+rVV10": 1, "energy_eV": {"r²SCAN+rVV10": 4.5, "RPBE": 2.91, "rev-vdW-DF2": 3.79, "HSE06": 4.02}, "methods_on_the_sign": "they agree", "bonds_cut": {"Ge–Ge": 2, "Ge–O": 1}, "net_bonds_gained_by_the_rest": {"Ge–O": 1}, "its_ligands": "It had 1 of its 1 ligand already.", "atoms_tried": 6, "largest_move_of_the_rest_Å": 1.88}, {"leaves_as": "GeO(g)", "its_unpaired_electrons_in_r²SCAN+rVV10": 0, "energy_eV": {"r²SCAN+rVV10": 3.87, "RPBE": 2.31, "rev-vdW-DF2": 2.79, "HSE06": 3.61}, "methods_on_the_sign": "they agree", "bonds_cut": {"Ge–Ge": 2, "Ge–Cl": 1, "Ge–O": 1}, "net_bonds_gained_by_the_rest": {"Ge–Cl": 2}, "its_ligands": "It had 1 of its 1 ligand already.", "atoms_tried": 3, "largest_move_of_the_rest_Å": 2.11, "with_the_rest_in_its_lowest_known_form": {"about": "Another calculation reached a lower structure of the remaining atoms, from another starting surface on the same held atoms. Getting there from this one may take several hops, which weren't calculated.", "energy_eV": {"r²SCAN+rVV10": 3.55, "RPBE": 2.12, "rev-vdW-DF2": 2.53, "HSE06": 3.33}}}], "from_the_starting_surface": [{"leaves_as": "GeCl(g)", "its_unpaired_electrons_in_r²SCAN+rVV10": 1, "energy_eV": {"r²SCAN+rVV10": 4.75, "RPBE": 3.36, "rev-vdW-DF2": 3.96, "HSE06": 4.51}, "methods_on_the_sign": "they agree", "bonds_cut": {"Ge–Ge": 3}, "its_ligands": "It had 1 of its 1 ligand already.", "atoms_tried": 2, "largest_move_of_the_rest_Å": 1.55, "with_the_rest_in_its_lowest_known_form": {"about": "Another calculation reached a lower structure of the remaining atoms, from another starting surface on the same held atoms. Getting there from this one may take several hops, which weren't calculated.", "energy_eV": {"r²SCAN+rVV10": 4.51, "RPBE": 3.48, "rev-vdW-DF2": 3.78, "HSE06": 4.32}}}]}, "the_modified_layer": {"about": "All in r²SCAN+rVV10, as means over each group. For the surface's own atoms, two numbers are the values before and after the modification. Bonds are judged by distance. A back bond joins two of the starting surface's atoms, other than H and terminal groups, and counts as broken once it's 25% longer or another atom has gone into it. ICOHP (more negative for a stronger covalent bond, and not a bond energy) and the bond order ICOBI come from our DFT code's own, still provisional projection, and compare only between bonds of the same elements. Bader's charges are left out where their basins are in doubt. Löwdin's depend on the projection, and show only trends.", "added_atoms": [{"atoms": "1 O, bonded to 2 Ge", "height_over_those_Å": 0.72, "Bader_charge_e": -1.24, "Löwdin_charge_e": -0.72, "O–Ge": {"length_Å": 1.777, "ICOHP_eV": -7.27, "ICOBI": 0.79}}], "lowest_and_highest_added_atom_over_the_starting_top_Å": [-1.28, -1.28], "mean_distance_to_the_nearest_like_added_atom_Å": {"O": 11.31}, "the_surface's_atoms": [{"atoms": "2 Ge, bonded to 1 O of the added atoms", "rise_Å": 0.03, "Bader_charge_e": [0.52, 1.14], "change_of_Löwdin_charge_e": 0.44, "back_bonds_an_atom": {"before": 3.0, "kept": 2.0, "broken": 1.0}, "kept_back_bonds": {"to": "Ge", "length_Å": [2.448, 2.437], "ICOHP_eV": [-5.19, -5.29], "ICOBI": [0.858, 0.825]}}], "broken_back_bonds_in_the_cell": 1}, "levels_eV": {"about": "The edges are the highest filled and lowest empty levels on the mesh, from the vacuum over the top face. The whole slab's are often states of its untreated back, so the upper half's take only levels with a third or more of their weight above about the starting slab's middle, and can jump by 1 eV or more as a level crosses that share. They are a thin slab's, which may be surface states, and aren't the bulk's ionisation energy or electron affinity.", "edges": {"r²SCAN+rVV10": {"before": {"whole_slab": [-6.4, -5.08], "upper_half": [-6.4, -5.08]}, "after": {"whole_slab": [-6.43, -5.08], "upper_half": [-6.43, -5.08]}}, "HSE06": {"before": {"whole_slab": [-6.65, -4.92], "upper_half": [-6.65, -4.92]}, "after": {"whole_slab": [-6.7, -4.95], "upper_half": [-6.7, -4.95]}}}, "rise_of_the_vacuum_level_over_the_held_atoms'_potential": {"r²SCAN+rVV10": 0.06, "RPBE": 0.05, "rev-vdW-DF2": 0.06, "HSE06": 0.06}}, "other_structures": {"others_that_r²SCAN+rVV10_relaxed_to_within_0.01_to_0.2_eV_a_cell": 0}, "structure": {"about": "Relaxed in r²SCAN+rVV10, in Cartesian Å, and without its 56 deepest atoms.", "cell": [[11.313, 0.0, 0.0], [0.0, 11.313, 0.0], [0.0, 0.0, 31.0]], "added": ["O 9.90 7.07 12.01"], "others": ["Cl 3.00 2.66 13.34", "Cl 5.49 0.17 13.34", "Cl 11.27 11.29 13.28", "Cl 5.68 5.70 13.28", "Cl 2.81 8.45 13.27", "Cl 8.53 2.85 13.27", "Cl 7.83 9.14 12.99", "Cl 0.66 5.00 12.98", "Ge 8.75 8.22 11.29", "Ge 11.05 5.92 11.29", "Ge 6.18 5.13 11.26", "Ge 0.52 10.79 11.26", "Ge 7.96 3.35 11.26", "Ge 2.31 9.01 11.26", "Ge 3.36 2.30 11.25", "Ge 5.13 0.53 11.25", "Ge 4.18 9.96 10.02", "Ge 4.30 4.19 10.02", "Ge 1.47 1.36 10.02", "Ge 7.02 1.47 10.01", "Ge 7.10 7.00 9.98", "Ge 9.97 9.87 9.98", "Ge 1.38 7.15 9.98", "Ge 9.82 4.28 9.98"]}, "run_times": ["r²SCAN+rVV10 relaxation of the starting surface in our DFT code, with other functionals' single points (80 atoms): 775 s on 16 vCPUs (AMD EPYC).", "r²SCAN+rVV10 relaxations of a gas in our DFT code, with other functionals' single points, 6 runs (1 to 3 atoms): 29 to 800 s each on 8 vCPUs (AMD EPYC).", "relaxations with the treatment undone, on the learned potential PET-MAD-S (1.6): 59 s on 16 vCPUs (Intel Xeon).", "r²SCAN+rVV10 relaxations of the surfaces that products leave behind, in our DFT code, with other functionals' single points, 3 runs (78 to 79 atoms): 3,676 to 5,874 s each on 16 vCPUs (AMD EPYC, Intel Xeon).", "HSE06 single points in our DFT code, from r²SCAN+rVV10's states, 2 runs (80 to 81 atoms): 105 to 134 s each on one H100.", "a look for atoms to remove, on the learned potential PET-MAD-S (1.6): 32 s on 16 vCPUs (Intel Xeon).", "basin hopping on the learned potentials PET-MAD-XS and PET-MAD-S (1.6), 2 runs (81 atoms): 561 to 740 s each on 16 vCPUs (AMD EPYC, Intel Xeon).", "r²SCAN+rVV10 relaxations of a coverage's candidates in our DFT code, with other functionals' single points (81 atoms): 2,128 s on 16 vCPUs (Intel Xeon)."]}